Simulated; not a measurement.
{"formula": "RbLiCoCl4", "space_group": "P2_1/m", "property": "relaxed structure and formation energy", "method": {"name": "r²SCAN+U+rVV10 (U = 2.3 eV on Co)", "program": "dft", "known_error": "On oxides and halides with a U in our tests, it missed measured formation enthalpies by 0.03 eV per atom and volumes by 2% on average. Its competing phases and elements may have used any of our builds. Put on one zero, their energies agreed within 0.13 meV per atom in nine of ten, but about one magnetic run in fifty ended in another state."}, "notes": ["A learned potential took the relaxation's first steps, and DFT finished it. No distortion of lower symmetry was looked for, except any that an order of spins or orbitals brings, so the crystal may be unstable against one.", "The hull is built from a list of measured and predicted phases of these elements, in the same method. Most of those were relaxed by a learned potential and then loosely by DFT, which in a few left the potential's cell as it was.", "The energies of the metals with a U, and of O₂, F₂ and Cl₂, each have a shift that is fitted to measured formation enthalpies.", "A label such as Cl1 counts that element's sites, in the structure's order.", "The formation energy is relative to bcc Rb, bcc Li, Co's fitted energy and Cl₂'s fitted energy.", "Our list of phases has no other structure of this formula, so none was compared.", "In our tests on five chlorides and bromides, the gap in r²SCAN with a U was up to 1.5 eV too narrow.", "r²SCAN+U+rVV10 can choose the wrong magnetic order, or give one to a crystal that really has none."], "caution": "Some of these results are doubtful; see the notes after them.", "structure": {"cell": {"a": 5.954, "b": 6.89, "c": 8.697, "beta": 103.62}, "sites": [["Rb", "2e", 0.2771, 0.25, 0.4147], ["Li", "2e", 0.6367, 0.25, 0.0069], ["Co", "2e", 0.1373, 0.25, 0.8101], ["Cl", "2e", 0.0374, 0.25, 0.0439], ["Cl", "2e", 0.8399, 0.25, 0.5948], ["Cl", "4f", 0.3945, 0.0056, 0.7961]], "relaxed_in": "r²SCAN+U+rVV10 (U = 2.3 eV on Co)", "before_relaxation": {"source": "a calculated one from the Alexandria database", "space_group": "P2_1/m", "cell": {"a": 5.966, "b": 7.109, "c": 9.216, "beta": 105.35}, "sites": [["Rb", "2e", 0.2447, 0.25, 0.385], ["Li", "2e", 0.6242, 0.25, 0.0019], ["Co", "2e", 0.1303, 0.25, 0.7995], ["Cl", "2e", 0.0252, 0.25, 0.0147], ["Cl", "2e", 0.8371, 0.25, 0.589], ["Cl", "4f", 0.3802, 0.0068, 0.8024]]}}, "values": {"formation_energy_eV_per_atom": -1.66, "energy_above_hull_meV_per_atom": 51, "band_gap_eV": 3.4, "gap_is_direct": false, "least_direct_gap_eV": 3.41, "density_g_per_cm3": 2.81, "volume_Å3_per_atom": 24.77, "magnetic_order": "antiferromagnetic", "kind_of_order_is_decided_in_this_method": true, "net_moment_μB_per_formula_unit": 0.0, "dimensions_of_bonding": 3, "is_polar": false, "nearest_neighbours_Å": {"Co–Cl": 2.25, "Li–Cl": 2.33, "Rb–Cl": 3.2}, "neighbours": {"Rb": "9 Cl at 3.20 to 3.64 Å [2 more Cl at 4.36 Å]", "Li": "5 Cl (1 at 2.33, 2 at 2.49 and 2 at 2.65 Å) [LiCl₅ square pyramid]", "Co": "4 Cl (2 at 2.25 and 2 at 2.30 Å) [CoCl₄ tetrahedron, angles 94 to 115°]", "Cl1": "1 Co at 2.25 Å, 1 Li at 2.33 Å and 1 Rb at 3.20 Å", "Cl2": "1 Co at 2.25 Å and 4 Rb (1 at 3.34, 1 at 3.35 and 2 at 3.51 Å)", "Cl3": "1 Co at 2.30 Å, 2 Li at 2.49 and 2.65 Å and 2 Rb at 3.46 and 3.64 Å"}, "shortest_distances_of_other_pairs_Å": {"Li–Co": 3.06, "Rb–Co": 3.72, "Li–Li": 3.8}, "lowest_mixture_of_other_formulas": [{"formula": "RbCoCl3", "space_group": "P6_3/mmc", "share_of_atoms": 0.714, "formation_energy_eV_per_atom": -1.568, "structure_is_from": "the Materials Project"}, {"formula": "LiCl", "space_group": "Fm-3m", "share_of_atoms": 0.286, "formation_energy_eV_per_atom": -2.07, "structure_is_from": "the Materials Project"}], "energy_above_that_mixture_meV_per_atom": 51}, "notes_on_the_results": {"notes": ["The lowest orders that were compared lie within 1 meV per magnetic atom of each other, so in this method the crystal would order only below about 10 K, if at all, unless other pairs of spins couple more strongly.", "Through its 5 Cl, Li shares edges with 2 Li and 1 Co, and corners with 3 Co. Through its 4 Cl, Co shares an edge with 1 Li, and corners with 3 Li. That count leaves out Rb.", "Occupations of the d shells' natural orbitals, out of 1 for each spin, with U = 2.3 eV on Co: Co, majority 1.00 × 4, 0.99 and minority 0.99 × 2, 0.12, 0.11, 0.10.", "The electrons with a U may settle in several states, and this is the lowest that a search found in this cell.", "The band gap is indirect, from the zone-boundary point k = (0, 0, 0.5) to the zone-boundary point k = (0.5, 0, 0). The least direct gap lies at the zone-boundary point k = (0, 0, 0.5). Here k is in the reciprocal axes of the conventional cell."]}, "run_times": {"relaxation_and_ground_state": ["The learned potential PET-OMat, first guess at the structure, which DFT may not use (14 atoms): 15 s on 4 vCPUs (Intel Xeon).", "r²SCAN+U+rVV10 single point, 9 runs (14 atoms): from 14 s (30 k-points, light settings) to 32 s (16 k-points, spin-polarised, light settings) on 4 vCPUs (Intel Xeon), summing to 3.5 min.", "r²SCAN+U+rVV10 single point, 12 runs (spin-polarised): from 8 s (14 atoms, 36 k-points, light settings) to 29 s (14 atoms, 120 k-points) on 16 vCPUs (Intel Xeon), summing to 2.6 min.", "r²SCAN+U+rVV10 search for the lowest filling of the orbitals, 2 runs (14 atoms, 12 k-points, spin-polarised, light settings): 38 to 81 s each on 4 vCPUs (Intel Xeon).", "r²SCAN+U+rVV10 relaxation (14 atoms, 30 k-points, spin-polarised, 7 steps): 27 s on 16 vCPUs (Intel Xeon).", "r²SCAN+U+rVV10 single point with band energies, 2 runs (14 atoms, 120 k-points, spin-polarised): 31 s (bands at 33 k-points) and 40 s (bands at 87 k-points) on 16 vCPUs (Intel Xeon).", "Together these used 91 vCPU-minutes."]}}